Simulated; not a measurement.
{"reaction": "SiH3(iBu) → SiH2 + isobutane", "what": "Reductive elimination of H–iBu from isobutylsilane, in the gas", "ligands": {"iBu": "isobutyl"}, "about": "Each species is calculated as one uncharged molecule in vacuum, in its lowest form found, whatever its form in a real solid, liquid or vapour. Molecules are chosen to fill series, and some have never been made.", "series": ["Reductive elimination of H–iBu from MH3(iBu), in the gas", "Reductive elimination of H–X from SiH3X, in the gas"], "method": {"program": "The DFT code, in Gaussian basis sets, with all electrons and scalar relativity (X2C).", "structures": "Shapes, conformers and spins were searched with the learned potential OrbMol-v2. The lowest few of each spin were then relaxed in PBE0-D3(BJ), which also gave the harmonic vibrations. That used x2c-TZVPPall on C and H, and the energies' basis on other atoms.", "energies": "Single points on those structures, each with a search for lower electronic states, in x2c-TZVPPall (quadruple zeta from K on) with added diffuse functions, and with no counterpoise correction. Open shells are unrestricted, and so is a singlet where that lowers it. Each species has the spin that is lowest in ωB97M-V, which is the main method. ωB97M(2) is a double hybrid.", "CCSD(T)": "On restricted Hartree–Fock orbitals, in x2c-TZVPPall, plus MP2's change on going to x2c-QZVPPall with added diffuse functions. Hf to Hg instead have cc-pwCVTZ-PP and cc-pwCVQZ-PP, with core potentials. The valence is correlated, with any shells just under it, and the rest is frozen. It isn't extrapolated to a complete basis.", "thermal_terms": "An ideal gas at 1 bar, of rigid rotors with PBE0-D3(BJ)'s unscaled harmonic vibrations. The entropy of modes under about 100 cm⁻¹ is damped by Grimme's formula. Only one conformer counts, so entropies and free energies of floppy molecules are rough. All the methods share these terms, and the spin–orbit shift.", "charges_and_bond_orders": "Intrinsic charges and spin populations come from the DFT code's own form of intrinsic atomic orbitals, and bond orders are Wiberg–Mayer indices in similar orbitals.", "spin_orbit_coupling": "Only degenerate radicals' first-order lowering is counted, from their PBE0 orbitals, or for a free atom from the DFT code's built-in PBE atom."}, "check_against_measurements": "On 16 measured enthalpies of reductive elimination (of H2, CH4, SiH4 or a halogen, mostly from groups 13 and 14), ωB97M-V is off by a mean of 11 kJ/mol (3.7%), and passes the marks that were set beforehand. Its changes between like molecules are 14% off, and 16 of the 16 clear ones have the right sign. The other methods' mean errors are PBE0-D3(BJ) 2.6% on 17, r²SCAN-D4 5.1% on 17, ωB97M(2) 2.3%, CCSD(T) 2.1% on 17. Cases that the two ωB97M functionals were probably fitted to don't count for those.", "check_of_the_search": "Of 139 random reactions that were searched again, with 2.5 times the effort and other random starts, 0 of 263 species and 2 of 32 saddles came out over 4 kJ/mol lower. The largest fall in a barrier was 41 kJ/mol (13%). The reaction enthalpies moved by a mean of 0.1 kJ/mol (0.04%). That leaves out 1 whose repeat hadn't ended.", "products_less_reactants": {"enthalpy_at_298_K_kJ_per_mol": {"ωB97M-V": 216.1, "PBE0-D3(BJ)": 231.5, "r²SCAN-D4": 236.9, "ωB97M(2)": 220.1, "CCSD(T)": 216.8}, "agreement": "The 5 values agree on its sign. They span 21 kJ/mol, or 10% of ωB97M-V's.", "its_parts_kJ_per_mol": {"ωB97M-V electronic energy": 220.5, "spin–orbit shift": 0.0, "PBE0-D3(BJ) zero-point energy": -8.6, "heating to 298 K": 4.2}, "PBE0-D3(BJ)_entropy_at_298_K_J_per_mol_K": 142, "ωB97M-V_Gibbs_energy_at_1_bar_kJ_per_mol": {"298 K": 174, "500 K": 144, "700 K": 116}, "D3(BJ)_dispersion's_part_of_PBE0's_value_kJ_per_mol": 9.4}, "barrier": {"path": "One step, in the reactant's spin, in which a hydrogen moves from the centre to the ligand, which leaves. No other mechanism was searched, and one may be faster.", "search": "It's the lowest found in 24 tries with the learned potential OrbMol-v2, refined in PBE0-D3(BJ). Only the potential's own saddle, which lies close by, was followed downhill to both sides.", "check_against_measurements": "A check on 9 measured activation energies (of β-hydride elimination from alkyls of B, Al and Ga, and of the decay of SiH4, Si2H6 and GeH4) missed its marks, as only 5 gave a saddle in PBE0. With ωB97M-V added for such saddles, 9 of the same cases give one, and ωB97M-V is off by a mean of 10 kJ/mol (6.3%), and most on Si2H6, whose saddle lies under its products. Its changes between like molecules are 83% off, and too few are clear for a verdict.", "from_the_separate_reactants_to_the_saddle_without_tunnelling": {"enthalpy_at_298_K_kJ_per_mol": {"ωB97M-V": 292.3, "PBE0-D3(BJ)": 277.7, "r²SCAN-D4": 270.6, "ωB97M(2)": 295.6, "CCSD(T)": 286.9}, "agreement": "The 5 values agree on its sign. They span 25 kJ/mol, or 9% of ωB97M-V's.", "its_parts_kJ_per_mol": {"ωB97M-V electronic energy": 298.8, "spin–orbit shift": 0.0, "PBE0-D3(BJ) zero-point energy": -6.9, "heating to 298 K": 0.4}, "PBE0-D3(BJ)_entropy_at_298_K_J_per_mol_K": 4, "ωB97M-V_Gibbs_energy_at_1_bar_kJ_per_mol": {"298 K": 291, "500 K": 291, "700 K": 290}, "D3(BJ)_dispersion's_part_of_PBE0's_value_kJ_per_mol": 0.0}, "saddle_in_PBE0-D3(BJ)": {"imaginary_wavenumber_cm⁻¹": 1191, "breaking": [{"bond": "Si–H", "length_Å": 1.501, "order": 0.72}, {"bond": "Si–C", "length_Å": 2.262, "order": 0.74}], "forming": [{"bond": "C–H", "length_Å": 1.571, "order": 0.24}], "moving_hydrogen's_intrinsic_charge_e": 0.06, "centre's_intrinsic_charge_e": 0.18, "atoms_Å": "Si 0.000 0.000 0.000; H 1.204 0.118 -0.889; H -1.168 0.714 -0.584; H 0.252 0.541 1.363; C 3.291 3.127 -0.375; C 2.732 1.713 -0.260; C 3.622 0.721 -0.995; C 1.304 1.681 -0.769; H 4.311 3.175 0.013; H 3.315 3.448 -1.420; H 2.682 3.842 0.181; H 2.719 1.440 0.801; H 3.671 0.964 -2.060; H 3.255 -0.304 -0.901; H 4.640 0.743 -0.602; H 1.240 1.767 -1.855; H 0.688 2.455 -0.320"}}, "rates": {"method": "Transition-state theory for this one path, with no tunnelling or recrossing. It's capped where the step or its reverse would outrun the collisions of hard spheres 5 Å across. It's the forward rate alone, in the high-pressure limit, so a small molecule at a reactor's pressure can be far slower, and a surface far faster. The rates aren't checked against measurements, and an error of 10 kJ/mol changes one 8-fold at 300 °C. The methods share their entropies, whose error can be tenfold too, and isn't in the spread.", "200 °C": {"log10_of_the_rate_per_s": {"ωB97M-V": -19.1, "PBE0-D3(BJ)": -17.5, "r²SCAN-D4": -16.7, "ωB97M(2)": -19.5, "CCSD(T)": -18.5}, "spread_across_methods_in_powers_of_ten": 2.8, "in_ωB97M-V": {"set_by": "the saddle", "ΔH_kJ_per_mol": 292, "log10_of_the_prefactor_of_exp(−ΔH/RT)_per_s": 13.2}}, "300 °C": {"log10_of_the_rate_per_s": {"ωB97M-V": -13.4, "PBE0-D3(BJ)": -12.1, "r²SCAN-D4": -11.4, "ωB97M(2)": -13.7, "CCSD(T)": -12.9}, "spread_across_methods_in_powers_of_ten": 2.3, "in_ωB97M-V": {"set_by": "the saddle", "ΔH_kJ_per_mol": 292, "log10_of_the_prefactor_of_exp(−ΔH/RT)_per_s": 13.2}}, "400 °C": {"log10_of_the_rate_per_s": {"ωB97M-V": -9.4, "PBE0-D3(BJ)": -8.3, "r²SCAN-D4": -7.7, "ωB97M(2)": -9.6, "CCSD(T)": -9.0}, "spread_across_methods_in_powers_of_ten": 1.9, "in_ωB97M-V": {"set_by": "the saddle", "ΔH_kJ_per_mol": 291, "log10_of_the_prefactor_of_exp(−ΔH/RT)_per_s": 13.2}}}, "species": [{"species": "SiH3(iBu)", "name": "isobutylsilane", "formula": "C4H12Si", "spin": "singlet", "starts_relaxed": {"by the learned potential": 24, "by DFT, until clearly higher": 2}, "in_PBE0-D3(BJ)": {"bonds_to_the_centre": [{"ligand": "H", "count": 3, "distances_Å": {"Si–H": 1.487}, "bond_order": 0.96, "relaxed_force_constant_N_per_m": 279, "ligand's_intrinsic_charge_e": -0.13}, {"ligand": "iBu", "count": 1, "distances_Å": {"Si–C": 1.878}, "bond_order": 0.94, "relaxed_force_constant_N_per_m": 276, "ligand's_intrinsic_charge_e": -0.25}], "angles_degrees": {"C–Si–H": [110, 112], "H–Si–H": [108]}, "centre's_charge_e": {"intrinsic": 0.62, "Bader": 2.71}, "dipole_moment_D": 0.92, "highest_filled_level_eV": -8.42, "orbital_gap_eV": 8.23, "zero_point_energy_kJ_per_mol": 384.4, "entropy_at_298_K_J_per_mol_K": 359, "strongest_harmonic_infrared_bands_[cm⁻¹,km/mol]": [[927, 219], [2206, 221], [2210, 97], [3110, 59], [3119, 64]], "atoms_Å": "Si 0.000 0.000 0.000; H 0.469 -0.404 -1.352; H -1.480 0.143 -0.056; H 0.331 -1.099 0.949; C 2.738 2.859 1.532; C 2.261 1.530 0.964; C 3.131 1.106 -0.210; C 0.782 1.608 0.576; H 3.782 2.804 1.849; H 2.659 3.648 0.779; H 2.139 3.161 2.394; H 2.362 0.771 1.750; H 3.035 1.817 -1.036; H 2.855 0.121 -0.591; H 4.184 1.069 0.077; H 0.645 2.360 -0.210; H 0.196 1.960 1.432"}}, {"species": "SiH2", "name": "silylene", "formula": "H2Si", "spin": "singlet", "spins_tried": ["singlet", "triplet"], "starts_relaxed": {"by the learned potential": 14, "by DFT, until clearly higher": 6}, "in_PBE0-D3(BJ)": {"bonds_to_the_centre": [{"ligand": "H", "count": 2, "distances_Å": {"Si–H": 1.525}, "bond_order": 0.98, "relaxed_force_constant_N_per_m": 239, "ligand's_intrinsic_charge_e": -0.12}], "angles_degrees": {"H–Si–H": [91]}, "centre's_charge_e": {"intrinsic": 0.23, "Bader": 1.36}, "dipole_moment_D": 0.16, "highest_filled_level_eV": -6.89, "orbital_gap_eV": 3.77, "zero_point_energy_kJ_per_mol": 30.5, "entropy_at_298_K_J_per_mol_K": 208, "strongest_harmonic_infrared_bands_[cm⁻¹,km/mol]": [[1009, 74], [2042, 479]], "atoms_Å": "Si 0.000 0.000 0.000; H -1.239 -0.856 0.246; H 0.580 -1.053 -0.939"}}, {"species": "isobutane", "name": "isobutane", "formula": "C4H10", "smiles": "CC(C)C", "spin": "singlet"}], "run_times": ["search over shapes, conformers and spins, with the learned potential OrbMol-v2, 3 runs (3 to 17 atoms): 11 to 43 s each on 4 vCPUs (AMD EPYC).", "PBE0-D3(BJ) relaxations and vibrations, in the DFT code (17 atoms): 54 s on 8 vCPUs (AMD EPYC).", "single points in four functionals, with PBE0's charges and bond orders, in the DFT code, 2 runs (17 atoms): 51 to 54 s each on 8 vCPUs (AMD EPYC).", "PBE0-D3(BJ) relaxations and vibrations, in the DFT code, 2 runs (3 to 14 atoms): 23 to 44 s each on 4 vCPUs (AMD EPYC, Intel Xeon).", "single points in four functionals, with PBE0's charges and bond orders, in the DFT code, 2 runs (3 to 14 atoms): 11 to 52 s each on 4 vCPUs (AMD EPYC).", "CCSD(T) in a triple-zeta basis, and MP2 in a quadruple-zeta one, in the DFT code, 3 runs (14 to 17 atoms): 26 to 77 s each on 16 vCPUs (AMD EPYC).", "CCSD(T) in a triple-zeta basis, and MP2 in a quadruple-zeta one, in the DFT code (3 atoms): 5 s on 4 vCPUs (AMD EPYC).", "search for the saddle point, with the learned potential OrbMol-v2 (17 atoms): 176 s on 4 vCPUs (AMD EPYC).", "PBE0-D3(BJ) saddle search and vibrations, in the DFT code (17 atoms): 51 s on 8 vCPUs (AMD EPYC)."]}